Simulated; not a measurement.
{"material": "amorphous Ga₂O₃", "defect": "Au in place of Ga", "method": "These results are calculated by density functional theory, in the hybrid HSE06 unless a key names another functional. The film is modelled by 6 periodic cells, with no surface, which were chosen from 8 for a low energy and a wide gap. First the learned potential PET-MAD-S 1.6 quenched them from the melt at about 50 K/ps, with springs to keep hot anions from pairing. r²SCAN then aged each by keeping whichever of over 100 local disturbances lowered it, and r²SCAN+rVV10 relaxed it to zero stress. Plain r²SCAN then relaxed its atoms once more. Each site is a random Ga atom of a cell. The film only relaxes about the defect, and isn't melted or annealed with it, so an impurity that was there during growth may be bonded otherwise. Our plane-wave PAW DFT code relaxed each charge at fixed volume and spin, first in r²SCAN (500 eV) from distorted starts and from the neighbouring charges' structures, and then in HSE06 (450 eV) from the best of those, at the k-point (¼, ¼, ¼), with Γ too for the band edges. Spin–orbit coupling and zero-point motion are left out. Charged cells have Kumagai and Oba's correction, and vertical levels that of Gake et al., both in our own code, with the film's dielectric constants from perturbation theory in r²SCAN, at Γ in one to three of its cells.", "known_error": "In our tests, mostly on vacancies, H and main-group guests in oxides and nitrides, a site's thermodynamic level in HSE06 moved by 0.05 eV in VASP at the same structures (root mean square), by 0.2 in a cell four times as large, and by 0.2 with 60% more starts, which moved a mean of six sites by 0.1. Most hardly moved, and a few by 1 eV or more. Those starts moved HSE06's vertical levels by 0.4 eV, and formation energies in both HSE06 and r²SCAN by 0.2, apart from two sites in Si₃N₄. Where we compared them, HSE06's gaps of such cells lay from about 1.5 eV under measured ones (SiO₂ and AlN) to about 1 over (Nb₂O₅), so whether a level near an edge is in a real film's gap isn't settled.", "check_against_measurements": "In HSE06, eleven vertical levels in amorphous oxides were 0.9 eV from measured absorption, photoemission and detrapping energies (root mean square), which misses our bar of 0.6, though an absorption also has the attraction that these leave out. The error in a change was 1.2 eV, against 2.1 for predicting none. HSE06's thermodynamic levels in two silicate glasses failed against redox potentials in melts: under 80% of pairs were in order, and changes were worse than predicting none. A melt compensates each charge and these cells don't, and the errors follow the defect's charge, by about 1 eV for each unit.", "definitions": "A level is the Fermi level at which two relaxed charges are equal in energy, whatever barrier lies between them. A vertical level keeps the atoms of its first charge, and has no attraction between electron and hole. Each method's edges are its own highest filled and lowest empty levels of the same cell with nothing added. They can be tail states, and they and the film's own traps can lie on the miscoordinated atoms that a fast quench leaves. U is the level at which a charge gains an electron less that at which it loses one. It is given only at sites where every carrier is on or beside the defect, and the spin on the Au changes in both steps with no bond between anions made or broken, so its mean needn't be the difference of the mean levels. A carrier counts as spread if under about half of it lies in a sphere of 15 atoms' volume. So small a cell can't hold a shallow, hydrogen-like state. A state with no unpaired electron is spin-restricted. Each method has its own state of each charge, which is the lowest that it found, except that one with a spread carrier has to be 0.7 eV lower to count, and one with a carrier trapped elsewhere 0.5 eV. Charges that weren't tried can be lower, as the film itself can trap further carriers. A bond is any contact within 0.45 Å of the covalent radii's sum that no third atom bridges at over 80°. Formation energies have the Fermi level at the method's own valence edge, and exchange atoms with fcc Au and α-Ga. They leave out what the glass itself gained, where undoing the defect shows a gain. If the Au held all the change, its formal valence would be the charge plus 3. An atom's spin or share is that in its Voronoi cell.", "charges_tried": ["+1", "0", "−1", "−2"], "site": "1 of 6", "place_angstrom": [0.97, 6.97, 7.98], "bonds_of_the_Ga_that_was_there_in_r2scan": "O at 1.81, O at 1.83, O at 1.86, O at 1.92 Å", "the_host_cells_atoms_by_number_of_bonds_in_r2scan": {"Ga": {"4": 16, "5": 20, "6": 6}, "O": {"2": 1, "3": 50, "4": 12}}, "structure_before_relaxing_made_from_the_r2scan_host": {"lattice_angstrom": [[11.111, 0.098, 0.059], [0.102, 10.433, 0.263], [0.052, 0.265, 10.515]], "positions_angstrom": {"Ga1": [1.2, 8.9, 10.68], "Ga2": [6.72, 6.31, 1.29], "Ga3": [4.69, 10.46, 4.02], "Ga4": [2.4, 1.36, 5.32], "Ga5": [0.75, 6.71, 3.29], "Ga6": [3.93, 7.1, 3.35], "Ga7": [7.64, 6.76, 4.57], "Ga8": [7.87, 10.58, 6.47], "Ga9": [4.87, 10.24, 7.3], "Ga10": [8.64, 5.41, 9.49], "Ga11": [9.61, 8.95, 4.11], "Ga12": [8.02, 1.93, 9.23], "Ga13": [0.39, 2.63, 6.72], "Ga14": [7.77, 4.08, 3.4], "Ga15": [3.79, 9.96, 0.9], "Ga16": [10.51, 0.43, 1.22], "Ga17": [8.23, 3.24, 6.55], "Ga18": [3.12, 8.26, 6.11], "Ga19": [4.16, 3.68, 3.56], "Ga20": [2.59, 4.76, 1.36], "Ga21": [6.22, 7.37, 7.66], "Ga22": [4.3, 7.14, -0.04], "Ga23": [2.93, 4.66, 9.01], "Ga24": [0.08, 9.61, 6.34], "Ga25": [8.02, 1.29, 3.11], "Ga26": [6.53, 9.09, 2.54], "Ga27": [5.93, 2.19, 5.08], "Ga28": [11.17, 5.56, 0.23], "Ga29": [2.01, 1.66, 2.13], "Ga30": [10.14, 5.52, 5.84], "Ga31": [9.03, 7.78, 7.33], "Ga32": [10.0, 10.26, 9.36], "Ga33": [2.04, 0.91, 8.44], "Ga34": [4.84, 1.81, 9.4], "Ga35": [6.63, 9.51, 9.96], "Ga36": [2.34, 5.07, 5.67], "Ga37": [6.11, 4.3, 9.17], "Ga38": [0.19, 2.93, 9.98], "Ga39": [1.76, 9.59, 3.54], "Ga40": [5.45, 4.99, 6.27], "Ga41": [9.3, 7.79, 1.32], "O42": [0.67, 5.65, 4.84], "O43": [8.42, 4.74, 5.06], "O44": [9.87, 1.63, 9.94], "O45": [1.35, 1.06, 3.73], "O46": [4.57, 8.45, 7.22], "O47": [9.44, 6.3, 0.33], "O48": [6.98, 5.29, 10.53], "O49": [6.32, 3.35, 6.48], "O50": [10.19, 9.11, 7.94], "O51": [9.38, 10.47, 2.79], "O52": [3.31, 0.21, 2.27], "O53": [7.96, 6.62, 8.27], "O54": [5.05, 6.97, 1.65], "O55": [0.92, 10.22, 9.39], "O56": [5.86, 0.36, 5.68], "O57": [6.41, 2.52, 10.02], "O58": [6.35, 0.44, 2.95], "O59": [6.27, 6.57, 5.77], "O60": [1.62, 4.32, 10.32], "O61": [8.36, 1.51, 7.41], "O62": [7.78, 8.47, 3.81], "O63": [10.22, 7.58, 2.89], "O64": [8.16, 10.44, 9.82], "O65": [10.25, 4.5, 9.85], "O66": [0.38, 8.89, 4.62], "O67": [3.64, 5.74, 10.38], "O68": [8.52, 2.85, 2.34], "O69": [0.92, 5.52, 1.83], "O70": [4.03, 4.3, 5.38], "O71": [4.33, 3.49, 8.84], "O72": [3.28, 6.74, 5.17], "O73": [3.1, 8.75, 10.64], "O74": [2.18, 5.53, 7.55], "O75": [7.44, 8.9, 7.27], "O76": [5.54, 0.32, 8.58], "O77": [3.28, 0.93, 7.07], "O78": [2.23, 7.81, 2.95], "O79": [1.09, 9.78, 1.73], "O80": [7.93, 3.86, 8.5], "O81": [5.6, 9.77, 0.94], "O82": [10.49, 6.39, 7.51], "O83": [9.42, 10.05, 5.62], "O84": [0.97, 7.19, 9.83], "O85": [3.13, 3.08, 2.04], "O86": [3.21, 1.14, 9.99], "O87": [0.48, 1.89, 1.13], "O88": [9.24, 7.21, 5.5], "O89": [3.11, 9.82, 5.07], "O90": [5.81, 7.92, 9.49], "O91": [5.99, 3.47, 3.66], "O92": [4.11, 1.82, 4.41], "O93": [7.49, 8.07, 1.14], "O94": [7.46, 5.83, 2.9], "O95": [3.5, 5.32, 2.93], "O96": [1.15, 2.55, 8.43], "O97": [0.75, 0.82, 6.42], "O98": [10.28, 9.09, 0.47], "O99": [5.37, 5.64, 8.01], "O100": [1.76, 3.19, 5.65], "O101": [7.83, 1.84, 4.92], "O102": [1.56, 8.43, 7.06], "O103": [5.03, 8.63, 3.61], "O104": [10.06, 3.75, 6.6], "Au105": [0.97, 6.97, 7.98]}}, "gap_in_hse06_ev": 3.86, "gap_in_r2scan_ev": 2.68, "levels": [{"charges": "+1/0", "above_valence_edge_in_hse06_ev": 0.93, "below_conduction_edge_in_hse06_ev": 2.94, "above_valence_edge_in_r2scan_ev": 0.18, "notes_on_hse06": ["Here the spin changes on the atoms beside the Au, and hardly on the Au itself."]}, {"charges": "0/−1", "above_valence_edge_in_hse06_ev": 2.41, "below_conduction_edge_in_hse06_ev": 1.45, "above_valence_edge_in_r2scan_ev": 1.65}, {"charges": "−1/−2", "above_valence_edge_in_hse06_ev": 2.69, "below_conduction_edge_in_hse06_ev": 1.17, "above_valence_edge_in_r2scan_ev": 1.91}], "vertical_levels": [{"from_charge": "+1", "to_charge": "0", "above_valence_edge_in_hse06_ev": 2.46, "below_conduction_edge_in_hse06_ev": 1.41}, {"from_charge": "0", "to_charge": "+1", "above_valence_edge_in_hse06_ev": -0.13, "below_conduction_edge_in_hse06_ev": 4.0, "notes_on_hse06": ["Here it lies within the valence band."]}, {"from_charge": "0", "to_charge": "−1", "above_valence_edge_in_hse06_ev": 3.91, "below_conduction_edge_in_hse06_ev": -0.04, "notes_on_hse06": ["Here it lies within the conduction band."]}, {"from_charge": "−1", "to_charge": "0", "above_valence_edge_in_hse06_ev": 1.08, "below_conduction_edge_in_hse06_ev": 2.78}, {"from_charge": "−1", "to_charge": "−2", "above_valence_edge_in_hse06_ev": 4.26, "below_conduction_edge_in_hse06_ev": -0.39, "notes_on_hse06": ["Here it lies within the conduction band."]}, {"from_charge": "−2", "to_charge": "−1", "above_valence_edge_in_hse06_ev": 1.49, "below_conduction_edge_in_hse06_ev": 2.38}], "u_by_charge_in_hse06_ev": {"−1": 0.28}, "states_in_hse06": [{"charge": "+1", "unpaired_electrons": 1, "carriers": "on or beside the defect", "lowest_of_the_charges_tried_at_fermi_levels": "below 0.93 eV", "formation_energy_in_r2scan_ev": 6.67, "correction_included_in_hse06_ev": 0.31, "bonds_of_the_added_Au": "O at 1.97, O at 1.98, O at 2.04, O at 2.07 Å", "atoms_with_most_spin": [{"atom": "O84", "spin": 0.79, "from_the_added_atom_angstrom": 2.7, "bonds": "Ga at 1.88, Ga at 1.97 Å"}, {"atom": "O47", "spin": 0.19, "from_the_added_atom_angstrom": 3.4, "bonds": "Ga at 1.82, Ga at 1.88, Ga at 2.10 Å"}], "other_minima": [{"uncorrected_energy_over_this_in_hse06_ev": 0.83, "unpaired_electrons": 3}, {"uncorrected_energy_over_this_in_hse06_ev": 0.87, "unpaired_electrons": 3}], "unpaired_electrons_tried_in_either_method": [1, 3], "starts": {"HSE06": 7, "r²SCAN": 18}, "largest_force_ev_per_angstrom": 0.031, "relaxed_positions_of_atoms_that_moved_over_0.15_angstrom": {"Ga1": [1.29, 9.04, 10.93], "Ga10": [8.88, 5.49, 9.18], "Ga15": [3.94, 10.07, 0.89], "Ga16": [10.48, 0.5, 1.37], "Ga28": [11.13, 5.42, 0.44], "Ga31": [8.83, 8.04, 7.11], "Ga32": [10.1, 10.17, 9.47], "Ga34": [4.82, 1.92, 9.28], "Ga37": [6.24, 4.37, 9.11], "O47": [9.71, 6.57, 0.02], "O48": [7.16, 5.39, 10.39], "O50": [10.4, 8.69, 7.97], "O51": [9.42, 10.48, 2.97], "O53": [7.99, 6.78, 8.14], "O57": [6.46, 2.57, 9.85], "O64": [8.25, 10.33, 9.63], "O65": [10.04, 4.4, 10.26], "O67": [3.47, 5.89, 10.39], "O69": [0.86, 5.3, 2.02], "O71": [4.3, 3.62, 8.9], "O75": [7.28, 9.04, 7.26], "O79": [1.12, 9.92, 1.88], "O80": [8.03, 3.95, 8.35], "O82": [10.42, 5.69, 7.79], "O83": [9.38, 9.8, 5.87], "O84": [0.96, 7.27, 10.38], "O98": [10.29, 9.22, 0.65], "O102": [1.71, 8.61, 7.18], "O104": [10.02, 3.54, 6.28], "Au105": [0.64, 7.04, 7.72]}}, {"charge": "0", "unpaired_electrons": 0, "carriers": "on or beside the defect", "lowest_of_the_charges_tried_at_fermi_levels": "above 0.93 eV and below 2.41 eV", "formation_energy_in_r2scan_ev": 6.85, "bonds_of_the_added_Au": "O at 1.97, O at 1.99, O at 2.05, O at 2.07 Å", "other_minima": [{"uncorrected_energy_over_this_in_hse06_ev": 0.88, "unpaired_electrons": 2}], "unpaired_electrons_tried_in_either_method": [0, 2], "starts": {"HSE06": 2, "r²SCAN": 14}, "largest_force_ev_per_angstrom": 0.022, "relaxed_positions_of_atoms_that_moved_over_0.15_angstrom": {"Ga1": [1.3, 8.89, 10.86], "Ga10": [8.82, 5.49, 9.27], "Ga15": [3.92, 10.06, 0.89], "Ga31": [8.83, 8.0, 7.14], "Ga32": [10.1, 10.16, 9.46], "O47": [9.47, 6.44, 0.15], "O48": [7.08, 5.35, 10.4], "O50": [10.39, 8.69, 7.96], "O51": [9.44, 10.48, 2.96], "O53": [7.96, 6.75, 8.15], "O57": [6.46, 2.54, 9.87], "O64": [8.24, 10.33, 9.61], "O65": [10.14, 4.44, 10.19], "O69": [0.84, 5.28, 1.99], "O73": [3.19, 8.86, 10.67], "O75": [7.3, 9.02, 7.24], "O80": [8.01, 3.95, 8.38], "O82": [10.4, 5.73, 7.78], "O83": [9.4, 9.82, 5.85], "O84": [1.09, 7.2, 10.3], "O98": [10.25, 9.18, 0.63], "O102": [1.72, 8.63, 7.18], "O104": [10.02, 3.55, 6.31], "Au105": [0.66, 7.05, 7.75]}}, {"charge": "−1", "unpaired_electrons": 1, "carriers": "on or beside the defect", "lowest_of_the_charges_tried_at_fermi_levels": "above 2.41 eV and below 2.69 eV", "formation_energy_in_r2scan_ev": 8.5, "correction_included_in_hse06_ev": 0.02, "bonds_of_the_added_Au": "O at 2.03, O at 2.04, O at 2.25, O at 2.46 Å", "atoms_with_most_spin": [{"atom": "Au105", "spin": 0.55}, {"atom": "O74", "spin": 0.16, "from_the_added_atom_angstrom": 2.2, "bonds": "Ga at 1.82, Ga at 1.87, Au at 2.25 Å"}], "other_minima": [{"uncorrected_energy_over_this_in_hse06_ev": 0.09, "unpaired_electrons": 1}], "unpaired_electrons_tried_in_either_method": [1], "starts": {"HSE06": 2, "r²SCAN": 13}, "largest_force_ev_per_angstrom": 0.013, "relaxed_positions_of_atoms_that_moved_over_0.15_angstrom": {"Ga1": [1.27, 8.9, 10.82], "Ga10": [8.86, 5.49, 9.22], "Ga31": [8.84, 8.03, 7.2], "O47": [9.47, 6.44, 0.14], "O48": [7.08, 5.35, 10.42], "O53": [7.95, 6.79, 8.19], "O65": [10.15, 4.43, 10.2], "O69": [0.84, 5.28, 1.98], "O75": [7.28, 9.03, 7.24], "O80": [8.0, 3.94, 8.38], "O82": [10.31, 5.66, 7.77], "O83": [9.37, 9.9, 5.75], "O84": [1.09, 7.19, 10.3], "O98": [10.25, 9.19, 0.59], "O102": [1.66, 8.65, 7.15], "O104": [10.01, 3.52, 6.25], "Au105": [0.63, 6.99, 7.76]}}, {"charge": "−2", "unpaired_electrons": 0, "carriers": "on or beside the defect", "lowest_of_the_charges_tried_at_fermi_levels": "above 2.69 eV", "formation_energy_in_r2scan_ev": 10.41, "correction_included_in_hse06_ev": 0.35, "bonds_of_the_added_Au": "O at 2.00, O at 2.03 Å", "other_minima": [{"uncorrected_energy_over_this_in_hse06_ev": 0.16, "unpaired_electrons": 0}], "unpaired_electrons_tried_in_either_method": [0, 2], "starts": {"HSE06": 2, "r²SCAN": 16}, "largest_force_ev_per_angstrom": 0.018, "relaxed_positions_of_atoms_that_moved_over_0.15_angstrom": {"Ga1": [1.26, 8.95, 10.87], "Ga10": [8.89, 5.51, 9.17], "Ga15": [3.91, 10.05, 0.9], "Ga28": [11.1, 5.46, 0.45], "Ga30": [10.15, 5.54, 5.99], "O53": [7.8, 6.86, 8.46], "O55": [0.94, 10.29, 9.53], "O65": [10.2, 4.41, 10.05], "O69": [0.81, 5.18, 2.08], "O73": [3.16, 8.85, 10.76], "O74": [2.26, 5.28, 7.49], "O80": [7.97, 3.99, 8.39], "O82": [10.08, 6.18, 7.74], "O84": [1.13, 7.11, 10.62], "O90": [5.67, 8.02, 9.48], "O102": [1.47, 8.45, 6.87], "Au105": [1.32, 7.51, 8.64]}}]}